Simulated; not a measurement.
{"formula": "MnTi(PO4)2", "space_group": "P2_1/m", "property": "phonon spectrum", "method": {"name": "harmonic phonons by finite displacements in r²SCAN+U", "program": "The DFT code for the forces and phonopy 4.13 for the interpolation, with our own scripts for the force constants and sums", "known_error": "In our tests of r²SCAN on magnetic insulators, mostly with a U, the highest optical frequency at Γ, without any longitudinal shift, was typically 1% from the measured one and at worst 35% (17 crystals), and the entropy, which lacks the spins' part, up to 22% too low (4)."}, "notes": ["The force constants are from frozen waves at 8 distinct wavevectors, on a superlattice that is at least 9 Å across.", "Its magnetic state has less symmetry than its space group, as has any distortion that comes with it, which can split modes, and where it makes two kinds of one named point, the softer is listed.", "The LO–TO splitting is from Born charges and ε∞ found by perturbation theory with PBEsol+U, on the crystal as relaxed in PBEsol+U, with a U of 3.9 eV on Mn, so the longitudinal modes and the highest frequency are less sure than the rest.", "The optical frequencies at Γ are without the shift of the longitudinal modes.", "The sums over the modes are given whether or not the crystal survives to each temperature, and leave out anharmonicity, thermal expansion and the spins' part.", "An instability between the calculated wavevectors could be missed, as could a weak one to a uniform strain.", "The Debye temperature is that of a Debye spectrum with the same mean frequency, and can lie far from the usual one, which rests on the sound waves.", "Wavevectors q are in the reciprocal axes of the conventional cell.", "The remaining notes are on the crystal's structure and ground state.", "In our tests on oxides of divalent Mn or Ni, the gap in r²SCAN with a U was mostly too narrow, by up to 1.8 eV.", "r²SCAN+U can choose the wrong magnetic order, or give one to a crystal that really has none."], "caution": "Some of these results are doubtful; see the notes after them.", "structure": {"cell": {"a": 4.931, "b": 5.931, "c": 9.993, "beta": 90.42}, "sites": [["Mn", "2e", 0.0437, 0.25, 0.2731], ["Ti", "2e", 0.4571, 0.25, 0.7786], ["P", "2e", 0.5683, 0.25, 0.0918], ["P", "2e", 0.8761, 0.25, 0.6027], ["O", "2e", 0.1739, 0.25, 0.6489], ["O", "2e", 0.2664, 0.25, 0.1024], ["O", "2e", 0.6524, 0.25, 0.9428], ["O", "2e", 0.8527, 0.25, 0.4542], ["O", "4f", 0.2797, 0.5537, 0.3266], ["O", "4f", 0.2952, 0.5441, 0.8364]], "relaxed_in": "r²SCAN+U (U = 1.7 eV on Mn and 1.4 eV on Ti)", "starting_structure": "a calculated one from the Materials Project"}, "values": {"has_imaginary_modes": false, "highest_frequency_cm-1": 1297, "optical_frequencies_at_gamma_cm-1": [63, 87, 127, 132, 141, 148, 149, 163, 165, 172, 185, 188, 190, 202, 207, 216, 237, 241, 250, 266, 278, 290, 295, 305, 307, 309, 316, 323, 340, 362, 366, 369, 374, 405, 406, 410, 440, 463, 497, 504, 514, 514, 541, 562, 570, 574, 574, 609, 610, 629, 636, 658, 677, 893, 902, 930, 935, 936, 944, 959, 962, 976, 980, 1019, 1060, 1161, 1166, 1202, 1262], "highest_longitudinal_frequency_at_gamma_cm-1": 1296, "frequencies_at_zone_boundary_cm-1": {"q = (0, 0, 1/2)": [40, 48, 50, 67, 110, 115, 117, 142, 147, 148, 167, 172, 174, 183, 188, 193, 193, 207, 210, 234, 242, 242, 244, 279, 290, 306, 306, 307, 317, 319, 338, 340, 355, 361, 362, 368, 405, 430, 440, 462, 462, 495, 504, 514, 529, 540, 563, 573, 575, 577, 608, 609, 630, 636, 676, 682, 893, 902, 931, 935, 936, 948, 961, 965, 975, 1014, 1020, 1127, 1161, 1177, 1202, 1297], "q = (1/2, 0, 1/2)": [63, 78, 86, 102, 105, 136, 136, 149, 153, 166, 171, 176, 178, 186, 196, 200, 208, 213, 224, 226, 227, 247, 251, 278, 284, 292, 295, 298, 302, 333, 337, 338, 353, 361, 368, 369, 383, 384, 407, 446, 484, 510, 514, 522, 522, 545, 558, 566, 574, 586, 599, 603, 638, 649, 674, 692, 893, 902, 929, 932, 937, 939, 958, 962, 965, 974, 1088, 1128, 1181, 1185, 1204, 1223], "q = (0, 1/2, 0)": [70, 70, 89, 89, 113, 113, 138, 138, 165, 165, 176, 176, 187, 188, 191, 191, 203, 203, 224, 224, 250, 250, 272, 272, 277, 277, 306, 306, 324, 324, 348, 348, 367, 367, 374, 374, 401, 401, 441, 441, 490, 490, 497, 497, 534, 534, 570, 570, 572, 572, 614, 614, 648, 648, 655, 655, 914, 914, 936, 936, 962, 962, 973, 973, 983, 983, 1048, 1048, 1163, 1163, 1219, 1219], "q = (1/2, 0, 0)": [73, 95, 98, 107, 118, 132, 145, 147, 155, 159, 161, 173, 174, 178, 194, 198, 208, 212, 217, 225, 231, 236, 249, 280, 284, 295, 297, 300, 303, 318, 332, 337, 362, 368, 369, 382, 383, 394, 407, 446, 476, 506, 512, 523, 527, 540, 562, 567, 573, 578, 599, 607, 642, 645, 667, 697, 893, 902, 929, 932, 937, 938, 958, 961, 963, 979, 1098, 1113, 1180, 1199, 1204, 1215], "q = (0, 1/2, 1/2)": [77, 77, 105, 105, 117, 117, 127, 127, 168, 168, 179, 179, 180, 180, 194, 194, 201, 201, 223, 223, 241, 241, 262, 262, 274, 274, 305, 305, 336, 336, 354, 354, 359, 359, 375, 375, 408, 408, 442, 442, 488, 489, 498, 498, 539, 539, 560, 560, 572, 572, 613, 613, 646, 646, 659, 659, 913, 913, 936, 936, 961, 961, 964, 964, 993, 993, 1050, 1050, 1164, 1164, 1220, 1220], "q = (1/2, 1/2, 1/2)": [100, 100, 119, 119, 139, 139, 149, 149, 159, 159, 168, 168, 177, 177, 201, 201, 204, 204, 226, 226, 244, 244, 249, 249, 265, 265, 314, 314, 326, 326, 341, 341, 351, 351, 368, 368, 393, 393, 453, 453, 492, 492, 509, 509, 534, 534, 558, 558, 578, 578, 605, 605, 638, 638, 674, 674, 911, 911, 933, 933, 941, 941, 965, 965, 970, 970, 1108, 1108, 1181, 1181, 1208, 1208], "q = (1/2, 1/2, 0)": [105, 105, 131, 131, 143, 143, 147, 147, 159, 159, 169, 169, 175, 175, 190, 190, 205, 205, 224, 224, 244, 244, 249, 249, 270, 270, 291, 291, 327, 327, 340, 340, 360, 360, 371, 371, 402, 402, 451, 451, 493, 493, 509, 509, 534, 534, 557, 557, 575, 575, 606, 606, 638, 638, 673, 674, 911, 911, 934, 934, 941, 941, 967, 967, 969, 969, 1105, 1106, 1184, 1184, 1206, 1206]}, "dispersion_cm-1": {"(ζ, 0, 0)": {"ζ = 0": [0, 0, 0, 63, 87, 127, 132, 141, 149, 149, 165, 172, 176, 185, 189, 190, 202, 208, 216, 237, 241, 250, 268, 278, 291, 295, 305, 309, 316, 317, 323, 341, 363, 366, 369, 397, 405, 406, 419, 440, 463, 497, 512, 514, 532, 541, 562, 570, 574, 575, 609, 610, 636, 657, 669, 677, 893, 902, 930, 935, 937, 946, 960, 962, 976, 1019, 1030, 1087, 1161, 1200, 1201, 1262], "ζ = 1/4*": [38, 47, 81, 94, 119, 123, 133, 144, 160, 161, 168, 169, 177, 179, 189, 194, 209, 209, 215, 228, 232, 233, 256, 274, 280, 301, 302, 309, 310, 321, 324, 338, 365, 377, 377, 383, 390, 405, 406, 443, 470, 504, 513, 514, 528, 540, 562, 570, 573, 576, 601, 609, 632, 659, 664, 693, 893, 902, 930, 934, 935, 944, 959, 962, 967, 988, 1072, 1103, 1170, 1199, 1201, 1240], "ζ = 1/2": [73, 95, 98, 107, 118, 132, 145, 147, 155, 159, 161, 173, 174, 178, 194, 198, 208, 212, 217, 225, 231, 236, 249, 280, 284, 295, 297, 300, 303, 318, 332, 337, 362, 368, 369, 382, 383, 394, 407, 446, 476, 506, 512, 523, 527, 540, 562, 567, 573, 578, 599, 607, 642, 645, 667, 697, 893, 902, 929, 932, 937, 938, 958, 961, 963, 979, 1098, 1113, 1180, 1199, 1204, 1215]}, "(0, ζ, 0)": {"ζ = 0": [0, 0, 0, 63, 87, 130, 132, 141, 148, 149, 163, 165, 185, 188, 189, 197, 202, 207, 216, 241, 241, 250, 266, 278, 290, 295, 307, 309, 315, 323, 341, 360, 363, 366, 374, 385, 405, 406, 410, 459, 463, 497, 504, 514, 516, 562, 570, 574, 575, 579, 609, 609, 629, 636, 658, 677, 902, 925, 935, 937, 944, 959, 962, 976, 980, 1015, 1019, 1060, 1161, 1166, 1201, 1262], "ζ = 1/4*": [38, 50, 62, 90, 114, 119, 132, 134, 147, 155, 174, 178, 181, 188, 192, 196, 200, 200, 216, 238, 249, 253, 265, 276, 289, 291, 300, 307, 314, 321, 332, 363, 365, 368, 374, 382, 401, 406, 428, 451, 473, 495, 500, 508, 515, 557, 568, 571, 572, 577, 612, 613, 636, 641, 656, 669, 906, 922, 934, 936, 958, 961, 962, 973, 978, 1000, 1036, 1056, 1161, 1165, 1205, 1245], "ζ = 1/2": [70, 70, 89, 89, 113, 113, 138, 138, 165, 165, 176, 176, 187, 188, 191, 191, 203, 203, 224, 224, 250, 250, 272, 272, 277, 277, 306, 306, 324, 324, 348, 348, 367, 367, 374, 374, 401, 401, 441, 441, 490, 490, 497, 497, 534, 534, 570, 570, 572, 572, 614, 614, 648, 648, 655, 655, 914, 914, 936, 936, 962, 962, 973, 973, 983, 983, 1048, 1048, 1163, 1163, 1219, 1219]}, "(0, 0, ζ)": {"ζ = 0": [0, 0, 0, 63, 87, 127, 132, 141, 149, 151, 165, 165, 172, 185, 189, 190, 202, 207, 216, 237, 241, 250, 267, 278, 291, 295, 305, 309, 309, 316, 323, 341, 363, 366, 369, 380, 405, 406, 440, 461, 463, 497, 504, 514, 531, 541, 562, 573, 574, 575, 609, 611, 629, 636, 677, 679, 893, 902, 930, 935, 937, 948, 962, 962, 976, 1014, 1019, 1123, 1161, 1176, 1201, 1296], "ζ = 1/4*": [25, 29, 45, 71, 80, 118, 140, 145, 146, 149, 164, 167, 175, 183, 186, 191, 198, 207, 213, 235, 241, 244, 257, 278, 287, 305, 306, 308, 312, 318, 328, 340, 360, 362, 369, 369, 405, 421, 440, 458, 466, 496, 504, 514, 530, 540, 563, 574, 574, 576, 609, 610, 630, 636, 676, 681, 893, 902, 930, 935, 936, 948, 961, 964, 975, 1014, 1020, 1125, 1161, 1176, 1202, 1297], "ζ = 1/2": [40, 48, 50, 67, 110, 115, 117, 142, 147, 148, 167, 172, 174, 183, 188, 193, 193, 207, 210, 234, 242, 242, 244, 279, 290, 306, 306, 307, 317, 319, 338, 340, 355, 361, 362, 368, 405, 430, 440, 462, 462, 495, 504, 514, 529, 540, 563, 573, 575, 577, 608, 609, 630, 636, 676, 682, 893, 902, 931, 935, 936, 948, 961, 965, 975, 1014, 1020, 1127, 1161, 1177, 1202, 1297]}}, "density_of_states": {"bin_width_cm-1": 100, "percent_of_modes": [4, 19, 14, 15, 6, 11, 8, 0, 0, 13, 2, 4, 3]}, "mean_frequency_cm-1": 491, "mean_frequency_by_element_cm-1": {"Mn": 188, "Ti": 335, "P": 632, "O": 514}, "debye_temperature_of_the_mean_frequency_K": 943, "widest_gap_cm-1": 194, "branch_groups": [{"branches": 50, "range_cm-1": [0, 586], "kinetic_energy_percent": {"O": 65, "Mn": 12, "P": 12, "Ti": 11}}, {"branches": 2, "range_cm-1": [599, 614], "kinetic_energy_percent": {"O": 67, "P": 23, "Ti": 10}}, {"branches": 4, "range_cm-1": [629, 699], "kinetic_energy_percent": {"O": 72, "P": 21}}, {"branches": 12, "range_cm-1": [893, 1139], "kinetic_energy_percent": {"O": 73, "P": 27}}, {"branches": 4, "range_cm-1": [1161, 1297], "kinetic_energy_percent": {"O": 61, "P": 39}}], "zero_point_energy_meV_per_atom": 91.4, "vibrational_free_energy_meV_per_atom": {"50 K": 91, "100 K": 90, "200 K": 83, "298 K": 70, "600 K": -1, "1000 K": -147}, "vibrational_entropy_J_per_K_mol_atoms": {"50 K": 0.8, "100 K": 3.5, "200 K": 9.9, "298 K": 15.6, "600 K": 29.0, "1000 K": 40.6}, "isochoric_heat_capacity_J_per_K_mol_atoms": {"50 K": 2.0, "100 K": 6.2, "200 K": 12.4, "298 K": 16.2, "600 K": 21.6, "1000 K": 23.6}, "isochoric_specific_heat_at_298_K_J_per_g_K": 0.666, "mean_on_site_force_constant_N_per_m": {"Mn": 151, "Ti": 396, "P": 986, "O": 345}, "rms_displacement_along_one_axis_at_298_K_Å": null, "rms_displacement_along_one_axis_at_0_K_Å": null, "rms_displacement_by_axis_at_298_K_Å": null}, "ground_state": {"method": "r²SCAN+U", "program": "dft", "energy_above_hull_meV_per_atom": 29, "magnetic_order": "antiferromagnetic"}, "notes_on_the_results": {"notes": ["No mode is imaginary at the wavevectors that were calculated. Between them the interpolation dips to 13i cm⁻¹ in a few modes, which is probably its own error.", "The zone's boundary is listed only where a wave doubles the cell. The softest mode there has 42% of its kinetic energy on O, 21% on Mn, 21% on P and 16% on Ti, and moves the atoms mostly along a.", "The displacements are unsettled and may be far off, and the sums at 50 to 200 K are less sure than the rest, since they rest on the longest waves, which the interpolation makes too soft.", "The forces are those of its calculated antiferromagnetic order at 0 K.", "The dispersion's lines are in the reciprocal axes of the conventional cell, and run from Γ up to the wave that doubles the primitive cell. A point with * is interpolated, which is least sure for the lowest branches, and can make a real mode imaginary. At ζ = 0 the longitudinal modes have their shift for that direction. On a superlattice under 10 Å across, a low mode with * can be off by half or more, as one was in our test of HfVGe. The moments make some equivalent directions unlike. Each line is only one of those, and its indices don't say which. Here the interpolation may well make the lowest modes too soft.", "The remaining notes are on the crystal's structure and ground state.", "Another structure of this formula, one from the Materials Project in space group R3, lies 15 meV per atom below the crystal."]}, "run_times": {"this_property": ["r²SCAN+U single point, 334 runs (spin-polarised): from 53 s (48 atoms, 48 k-points) to 9.4 min (96 atoms, 24 k-points) on 16 vCPUs, summing to 18 h.", "PBEsol+U single point, 2 runs (48 atoms, spin-polarised): 45 s (18 k-points) and 45 s (75 k-points) on 16 vCPUs (Intel Xeon).", "PBEsol+U relaxation (48 atoms, 18 k-points, spin-polarised, 7 steps): 33 s on 16 vCPUs (Intel Xeon).", "PBEsol+U single point with band energies, 3 runs (48 atoms, 75 k-points, spin-polarised): from 48 s (bands at 15 k-points) to 2.0 min (bands at 88 k-points) on 16 vCPUs (Intel Xeon), summing to 3.8 min.", "PBEsol+U DFPT permittivity and Born charges with their ground state (48 atoms, 30 k-points, further k-points of its own for the field's response, spin-polarised): 3.6 min on 16 vCPUs (Intel Xeon).", "phonopy, phonon spectrum and thermal properties from given force constants (24 atoms): 11 s on 4 vCPUs (AMD EPYC).", "phonopy, phonon density of states from given force constants (24 atoms): 6 s on 4 vCPUs (AMD EPYC).", "phonopy, phonon dispersion from given force constants (24 atoms): 2 s on 4 vCPUs (AMD EPYC).", "Together these used 298 vCPU-hours."]}}